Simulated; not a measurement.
{"formula": "Ru2MoSi", "space_group": "P4/mmm", "property": "orbital make-up of the electronic states", "method": {"name": "r²SCAN, with Löwdin's projections of the states", "program": "our DFT code", "known_error": "In our tests on 61 crystals, our DFT code and VASP agreed within 0.05 eV on a centre and 1 point on a share nine times in ten, but another choice of orbitals often changes a share by 10 to 60% of itself, and typically moves a centre by 0.1 eV, or by 0.3 for an early metal's d and 0.7 for a metal's p."}, "notes": ["Our DFT code projects the states on free atoms' orbitals, made orthogonal by Löwdin's method, and our own script averages over energy, so counts and shares are approximate.", "A shell's centre is the mean energy of the middle 80% of its filled states, over all its element's atoms, and its marks are the means around their 10% and 90% points. Its count includes its share of the bonds, so a formally empty shell has one too.", "Energies are from the Fermi level, and states are counted down to −12 eV, or −17 for Mo 4d and Si 3p. A shell may have gaps between its marks, so its centre is a mean and needn't be a level. Weight in a distant band can pull a mark far out, and the centre too.", "Densities of states are of both spins, and are converged to about 5%, except beside narrow peaks and in dips. Those at the Fermi level are averaged over about 0.1 eV, so beside a steep edge they take in its tail.", "The rest of the states lies in shells that aren't named, such as most elements' outer s, or in no orbital, as between the atoms. Most metals' empty p shells aren't projected on, so their neighbours' counts and shares take in part of that weight."], "values": {"filled_shells": {"Ru 4d": {"electrons_per_atom": 7.4, "centre_eV": -3.01, "lower_mark_eV": -5.9, "upper_mark_eV": -0.9}, "Mo 4d": {"electrons_per_atom": 5.0, "centre_eV": -2.67, "lower_mark_eV": -4.9, "upper_mark_eV": -0.5}, "Si 3p": {"electrons_per_atom": 2.6, "centre_eV": -5.01, "lower_mark_eV": -8.3, "upper_mark_eV": -1.6}}, "states_at_the_fermi_level_per_eV_per_atom": 0.52, "mean_states_per_eV_per_atom_in_ranges_from_the_fermi_level": {"−1.5 to 0 eV": 0.81, "−0.3 to 0 eV": 0.64, "0 to 0.3 eV": 0.46, "0 to 1.5 eV": 0.49}, "shares_at_the_fermi_level_percent": {"Ru 4d": 50, "Mo 4d": 37, "Si 3p": 5, "the rest": 8}, "states_at_the_fermi_level_per_eV_per_atom_of_its_element": {"Ru 4d": 0.51, "Mo 4d": 0.76, "Si 3p": 0.1}}, "structure": {"cell": {"a": 2.859, "c": 6.566}, "sites": [["Ru", "2g", 0, 0, 0.2818], ["Mo", "1c", 0.5, 0.5, 0], ["Si", "1d", 0.5, 0.5, 0.5]], "relaxed_in": "r²SCAN", "starting_structure": "a calculated one from the Alexandria database"}, "ground_state": {"method": "r²SCAN", "program": "our DFT code", "energy_above_hull_meV_per_atom": 0, "magnetic_order": "none"}, "notes_on_the_results": {"notes": ["Within 1.5 eV of the Fermi level the density of states, per eV and atom and averaged over about 0.1 eV, is highest (1.34) at the lower end of that range. Within 1.5 eV of the Fermi level it is lowest (0.37) at +0.50 eV."]}, "run_times": {"this_property": ["Our DFT code, r²SCAN single point with density of states (4 atoms, 864 k-points, 5,290-point k-mesh for the density of states): 20 s on 4 vCPUs (AMD EPYC)."]}}